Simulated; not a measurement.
{"formula": "C13H14Cl2CoN2", "space_group": "Imm2", "property": "effective masses", "method": {"name": "r²SCAN+rVV10 without spin–orbit coupling or phonons, as the bare bands' conductivity masses, averaged over each edge's carriers at 300 K", "program": "The DFT code and BoltzTraP2 26.3.1", "known_error": "We have no test on magnets or on bands as narrow as its electrons', whose masses depend strongly on the functional, and whose real carriers often hop as small polarons."}, "notes": ["A carrier's mass is the harmonic mean over directions.", "The distance to the next band is the least at one k-point, among the states within 0.1 eV of the edge.", "The masses are averaged over magnetic domains.", "The moments are held in their order, which a real crystal may have lost at 300 K. Another order, even of nearly the same energy, can halve or double a heavy mass.", "Values are capped at 50 mₑ. A heavier mass is only rough, and the interpolation's noise can make it far too light.", "The remaining notes are on the crystal's structure and ground state.", "Without a U, the gap in r²SCAN+rVV10 of a compound with moments on an open d shell can be several times too narrow.", "r²SCAN+rVV10 can choose the wrong magnetic order, or give one to a crystal that really has none."], "structure": {"cell": {"a": 11.464, "b": 12.582, "c": 4.319}, "sites": [["N", "4d", 0, 0.1389, 0], ["H", "4c", 0.4228, 0, 0.4584], ["H", "8e", 0.0713, 0.1376, 0.8584], ["H", "8e", 0.1869, 0.2387, 0.2233], ["H", "8e", 0.1863, 0.3932, 0.5804], ["Co", "2a", 0, 0, 0.244], ["C", "2b", 0, 0.5, 0.8103], ["C", "4d", 0, 0.2292, 0.2018], ["C", "4d", 0, 0.4022, 0.6086], ["C", "8e", 0.1051, 0.2721, 0.3036], ["C", "8e", 0.1045, 0.3582, 0.5048], ["Cl", "4c", 0.1657, 0, 0.5235]], "relaxed_in": "r²SCAN+rVV10", "starting_structure": "a measured one from the Crystallography Open Database"}, "values": {"electron_mass_mₑ": 27, "electron_masses_by_direction_mₑ": {"along b": 11, "along a": "over 50", "along c": "over 50"}, "electron_density_of_states_mass_mₑ": 19, "effective_density_of_conduction_states_at_300_K_per_cm3": 2e+21, "distance_to_the_next_conduction_band_of_its_spin_eV": 0.01, "hole_mass_mₑ": 1.7, "hole_masses_by_direction_mₑ": {"along b": 1.0, "along c": 1.3, "along a": "over 50"}, "hole_density_of_states_mass_mₑ": 3.5, "effective_density_of_valence_states_at_300_K_per_cm3": 1.7e+20, "distance_to_the_next_valence_band_of_its_spin_eV": 0.09}, "ground_state": {"method": "r²SCAN+rVV10", "program": "dft", "energy_above_hull_meV_per_atom": 147, "magnetic_order": "antiferromagnetic"}, "notes_on_the_results": {"notes": ["Electrons: 10.7 mₑ along b, 71 along a and 370 along c, with a harmonic mean of 27.2. Their density-of-states mass, with all bands and valleys, is 18.7 mₑ. At the edge's own wavevector, the next band of its spin lies 0.04 eV higher. Among the states within 0.1 eV of the edge, that vertical distance falls to about 0.01 eV.", "Holes: 1.03 mₑ along b, 1.30 along c and 270 along a, with a harmonic mean of 1.72. Their density-of-states mass, with all bands and valleys, is 3.52 mₑ. At the edge's own wavevector, the next band of its spin lies 0.19 eV lower. Among the states within 0.1 eV of the edge, that vertical distance falls to about 0.09 eV.", "The magnetic cell is twice as large as the crystal's primitive cell. That folds the bands, so the next band can be the same one, brought from another wavevector.", "The remaining notes are on the crystal's structure and ground state.", "Its volume ends 5% smaller than in the measured structure from which it began. The calculation leaves out thermal and zero-point expansion."]}, "run_times": {"this_property": ["r²SCAN+rVV10 single point with band energies, 6 runs (64 atoms, 90 k-points, spin-polarised): from 74 s (bands at 1 k-point) to 8.9 min (bands at 234 k-points) on 16 vCPUs (AMD EPYC), summing to 28 min.", "BoltzTraP2, band interpolation and Boltzmann transport (64 atoms, 14 bands, 482 irreducible k-points): 7 s on 4 vCPUs (AMD EPYC).", "Together these used 7.6 vCPU-hours."]}}